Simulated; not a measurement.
{"formula": "BiB3O6", "space_group": "C2", "property": "the elastic constants, and the bulk, shear and Young's moduli", "method": {"name": "small strains, starting from the crystal as relaxed in vdW-DF2", "program": "VASP 6.6.1", "run_in": "vdW-DF2", "as_run": ["VASP strained the relaxed crystal, in vdW-DF2."], "by_quantity": ["bulk modulus: vdW-DF2, Hill's mean"], "in_general": "The cell is strained slightly along each independent direction, its atoms are relaxed, and the elastic constants are read from the stresses, in the ground state's own method and magnetic order. The moduli are Hill's means for a dense polycrystal at 0 K. They say how a perfect crystal gives at first, and nothing of when it yields or breaks. Our DFT code, VASP or ABINIT gives the forces and stresses, and our own scripts fit the constants to them. Outside our DFT code they also relax the atoms, and they correct VASP's stress for its cutoff."}, "notes": ["VASP strained the relaxed crystal, in vdW-DF2."], "caution": "Some of these results are doubtful; see the notes after them.", "structure": {"cell": {"a": 7.08, "b": 5.37, "c": 6.704, "beta": 106}, "sites": [["Bi", "2a", 0, 0, 0], ["B", "2b", 0, 0.7275, 0.5], ["B", "4c", 0.2493, 0.569, 0.3072], ["O", "4c", 0.0974, 0.8952, 0.682], ["O", "4c", 0.1487, 0.5685, 0.4515], ["O", "4c", 0.2169, 0.712, 0.1292]], "relaxed_in": "vdW-DF2", "starting_structure": "a measured one from the Crystallography Open Database"}, "values": {"bulk_modulus_in_GPa": 50, "shear_modulus_in_GPa": 25, "Young's_modulus_in_GPa": 64}, "notes_on_the_results": {"notes": ["Elastic constants in GPa (atoms relaxed under strains of about 1%, x along a and y in the plane of a and b): C₁₁ = 181, C₁₂ = 68.0, C₁₃ = 60.2, C₂₂ = 48.0, C₂₃ = 15.3, C₃₃ = 113, C₄₄ = 14.4, C₅₅ = 62.7, C₆₆ = 65.2, C₁₅ = −55.7, C₂₅ = 4.2, C₃₅ = −53.3, C₄₆ = −6.2.", "A polycrystal, by Hill's mean: bulk modulus 50.1 GPa, shear modulus 24.9 GPa, Young's modulus 64.2 GPa, Poisson's ratio 0.29. The crystal is so anisotropic that the mean is only a rough guide, since Reuss's and Voigt's bounds put the bulk modulus between 30.3 and 69.9 GPa and the shear modulus between 8.2 and 41.7 GPa."]}, "run_times": {"this_calculation": ["The learned potential PET-OMat, finite-difference Hessian to precondition DFT's relaxation, 9 runs (10 atoms): 9 to 12 s each on 4 vCPUs (AMD EPYC), summing to 1.7 min.", "VASP, vdW-DF2 relaxation in a fixed cell for the elastic constants, 9 runs (10 atoms, 144 k-points): from 53 s (3 steps) to 9.2 min (5 steps) on 16 vCPUs, summing to 32 min.", "Together these used 8.6 vCPU-hours."]}}